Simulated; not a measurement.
{"formula": "Ni15PdGe4", "space_group": "P4/mmm", "property": "relaxed structure and formation energy", "method": {"name": "r²SCAN", "program": "dft", "known_error": "On magnetic metals in our tests, it missed measured formation enthalpies by 0.08 eV per atom and volumes by 2% on average. Its competing phases and elements may have used any of our builds. Put on one zero, their energies agreed within 0.13 meV per atom in nine of ten, but about one magnetic run in fifty ended in another state."}, "notes": ["A learned potential took the relaxation's first steps, and DFT finished it. No distortion of lower symmetry was looked for, except any that an order of spins or orbitals brings, so the crystal may be unstable against one.", "The hull is built from a list of measured and predicted phases of these elements, in the same method. Most of those were relaxed by a learned potential and then loosely by DFT, which in a few left the potential's cell as it was.", "In our tests the cohesive energies of 22 transition metals missed by 0.4 eV per atom on average, and a compound carries its elements' errors in proportion.", "The states at the Fermi level are averaged over about 0.1 eV.", "A label such as Ni1 counts that element's sites, in the structure's order.", "Our list of phases has no other structure of this formula, so none was compared.", "r²SCAN can give a metal moments that are too large, or that the real one lacks, and can choose the wrong order."], "caution": "Some of these results are doubtful; see the notes after them.", "values": {"formation_energy_eV_per_atom": -0.165, "energy_above_hull_meV_per_atom": 47, "cohesive_energy_eV_per_atom": 4.64, "band_gap_eV": 0.0, "states_at_fermi_level_per_eV_per_atom": 0.76, "unenhanced_sommerfeld_coefficient_mJ_per_K2_per_mol_of_atoms": 1.79, "density_g_per_cm3": 9.48, "volume_Å3_per_atom": 11.18, "magnetic_order": "ferromagnetic", "kind_of_order_is_decided_in_this_method": false, "net_moment_μB_per_formula_unit": 4.23, "dimensions_of_bonding": 3, "is_polar": false, "nearest_neighbours_Å": {"Ni–Ge": 2.47, "Ni–Ni": 2.49, "Ni–Pd": 2.51}, "neighbours": {"Ni1": "4 Pd at 2.51 Å and 8 Ni at 2.56 Å [cuboctahedron]", "Ni2, Ni3, Ni4 and Ni6": "8 Ni at 2.49 to 2.51 Å and 4 Ge at 2.50 to 2.51 Å [cuboctahedron]", "Ni5": "2 Ge at 2.47 Å, 8 Ni (2 at 2.50, 4 at 2.51 and 2 at 2.56 Å) and 2 Pd at 2.56 Å [cuboctahedron]", "Pd": "12 Ni (4 at 2.51 and 8 at 2.56 Å) [cuboctahedron]", "Ge1 and Ge2": "12 Ni at 2.47 to 2.51 Å [cuboctahedron]"}, "shortest_distances_of_other_pairs_Å": {"Ge–Ge": 3.51, "Pd–Pd": 3.56, "Pd–Ge": 3.56}, "lowest_mixture_of_other_formulas": [{"formula": "Ni3Ge", "space_group": "Pm-3m", "share_of_atoms": 0.6, "formation_energy_eV_per_atom": -0.244, "structure_is_from": "the Materials Project"}, {"formula": "Ni", "share_of_atoms": 0.25}, {"formula": "NiPdGe", "space_group": "P4/nmm", "share_of_atoms": 0.15, "formation_energy_eV_per_atom": -0.437, "structure_is_from": "the Materials Project"}], "energy_above_that_mixture_meV_per_atom": 47}, "structure": {"cell": {"a": 3.556, "c": 17.69}, "sites": [["Ni", "1a", 0, 0, 0], ["Ni", "2e", 0, 0.5, 0.5], ["Ni", "2g", 0, 0, 0.203], ["Ni", "2g", 0, 0, 0.4008], ["Ni", "4i", 0, 0.5, 0.104], ["Ni", "4i", 0, 0.5, 0.3012], ["Pd", "1c", 0.5, 0.5, 0], ["Ge", "2h", 0.5, 0.5, 0.2013], ["Ge", "2h", 0.5, 0.5, 0.4008]], "relaxed_in": "r²SCAN", "before_relaxation": {"source": "a calculated one from the Alexandria database", "space_group": "P4/mmm", "cell": {"a": 3.598, "c": 17.883}, "sites": [["Ni", "1a", 0, 0, 0], ["Ni", "2e", 0, 0.5, 0.5], ["Ni", "2g", 0, 0, 0.2028], ["Ni", "2g", 0, 0, 0.4006], ["Ni", "4i", 0, 0.5, 0.1041], ["Ni", "4i", 0, 0.5, 0.301], ["Pd", "1c", 0.5, 0.5, 0], ["Ge", "2h", 0.5, 0.5, 0.2009], ["Ge", "2h", 0.5, 0.5, 0.4005]]}}, "notes_on_the_results": {"notes": ["The formation energy is relative to ferromagnetic fcc Ni, fcc Pd (ferromagnetic in r²SCAN, unlike the real metal; the moments lower that metal by about 10 meV per Pd atom) and diamond Ge.", "The relaxed crystal is itself among the listed phases, one from Alexandria.", "The magnetic order is undecided, since the lowest states are too close to rank with confidence."]}, "run_times": {"relaxation_and_ground_state": ["The learned potential PET-OMat, first guess at the structure, which DFT may not use (20 atoms): 8 s on 4 vCPUs (AMD EPYC).", "r²SCAN single point, 2 runs (20 atoms): 34 s (256 k-points, light settings) and 43 s (50 k-points, spin-polarised) on 4 vCPUs.", "r²SCAN single point, 36 runs (spin-polarised): from 12 s (20 atoms, 256 k-points, light settings) to 6.2 min (40 atoms, 128 k-points, light settings) on 16 vCPUs, summing to 46 min.", "r²SCAN relaxation (20 atoms, 256 k-points, spin-polarised, 5 steps): 54 s on 16 vCPUs (Intel Xeon).", "r²SCAN single point, 9 runs (40 atoms, 128 k-points, spin-polarised, light settings): 2.7 to 16 min each on 16 vCPUs, summing to 83 min.", "r²SCAN single point with band energies (20 atoms, 968 k-points, bands at 124 k-points, spin-polarised): 2.4 min on 16 vCPUs (Intel Xeon).", "Together these used 36 vCPU-hours."]}}